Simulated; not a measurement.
{"formula": "Zn2SnO4", "space_group": "Cmmm", "property": "pair of antisites", "of": {"defect": "Sn and Zn on each other's sites", "ends_as": "another defect, in which an exchanged atom lies far from the site that it was given", "charge": 0}, "method": {"name": "r²SCAN supercell, relaxed in a fixed cell", "program": "dft", "known_error": "It wasn't checked against measurement; in our tests larger cells changed it by up to 0.52 eV, and may change it by more where the two atoms aren't neighbours or leave their sites."}, "notes": ["Two nearby atoms of unlike elements, from among Sn and Zn, were exchanged in a supercell of 84 atoms that repeats every 10.6 Å, and all atoms were relaxed in the fixed cell.", "Only the neutral defect was calculated, though in a crystal with a gap a charged one may cost less.", "The values leave out spin–orbit coupling.", "The remaining notes are on the crystal's structure and ground state.", "The gap of an oxide of Zn, Cd, In or tetravalent Sn in r²SCAN is often half the real one."], "caution": "Some of these results are doubtful; see the notes after them.", "values": {"energy_to_exchange_two_nearby_atoms_eV": 0.03}, "structure": {"cell": {"a": 5.701, "b": 8.912, "c": 3.222}, "sites": [["Zn", "4i", 0, 0.163, 0], ["Sn", "2c", 0.5, 0, 0.5], ["O", "4g", 0.2533, 0, 0], ["O", "4j", 0, 0.2759, 0.5]], "relaxed_in": "r²SCAN", "starting_structure": "a guess, made by putting other elements into another crystal's structure, and relaxing or resizing it with learned potentials"}, "ground_state": {"method": "r²SCAN", "program": "dft", "energy_above_hull_meV_per_atom": 51, "magnetic_order": "none"}, "notes_on_the_results": {"notes": ["Another defect let the crystal relax to a form that is 15 meV per atom lower, so the crystal is unstable at 0 K, and these numbers are for the undistorted form.", "The cheapest pair is Sn–Zn (3.58 Å), whose exchange takes 0.03 eV.", "The exchanged Sn ends 1.6 Å from the site that it was given, so the energy is that of what the swap turns into, and not of a plain pair of antisites. The distances that shorten by 0.4 Å or more, to under 3.6 Å, are 2 O–Sn from 3.32 to 2.04 Å, 1 O–Sn from 3.32 to 2.17 Å, 5 O–Zn from 3.32 to 2.06 Å, 2 Zn–Zn from 3.24 to 2.73 Å, 4 O–Zn from 3.32 to 2.18 Å, 1 Sn–Sn from 3.58 to 3.18 Å and 14 more, which may include new bonds. In all, 1 Sn and 3 Zn move by 1.5 to 1.8 Å.", "The crystal's gap in r²SCAN is 1.33 eV, and the swap leaves 2.0 electrons in it, about 0.4 eV above the valence band.", "A learned potential (PET-OMat) gave DFT its first guess, and found no other low minimum by pushing the atoms around this pair, leaving aside any in which it goes back. A further pair was relaxed only with that potential, which puts Sn–Zn (3.41 Å) higher, though it can misrank them.", "The remaining notes are on the crystal's structure and ground state.", "Another structure of this formula, one from the Materials Project in space group Imma, lies 32 meV per atom below the crystal."]}, "run_times": {"this_property": ["The learned potential PET-OMat, relaxations of a supercell with an antisite pair (84 atoms, 2 defect positions): 2.0 min on 16 vCPUs (AMD EPYC).", "r²SCAN relaxation in a fixed cell, 2 runs (84 atoms, 9 k-points): 35 s (5 steps) and 77 s (11 steps) on 16 vCPUs (AMD EPYC).", "r²SCAN single point, 3 runs (84 atoms): from 49 s to 50 s (both of those: 9 k-points, spin-polarised) on 16 vCPUs (AMD EPYC), summing to 2.5 min.", "r²SCAN single point, 2 runs (7 atoms): 6 s (108 k-points) and 7 s (192 k-points) on 4 vCPUs (AMD EPYC).", "Together these used 1.7 vCPU-hours.", "Its runs, timed or not, include those on the perfect crystal."]}}